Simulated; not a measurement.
{"formula": "Ba2BiCoO6", "space_group": "I4/mmm", "property": "magnetic ground state among collinear orders", "method": {"name": "r²SCAN", "program": "dft", "known_error": "On oxides and halides that come out as metals without a U in our tests, it told rightly whether a magnet has a net moment or is an antiferromagnet in 25 of 44, and gave moments to 32 of 38 that have no magnetic order. Its competing phases and elements may have used any of our builds. Put on one zero, their energies agreed within 0.13 meV per atom in nine of ten, but about one magnetic run in fifty ended in another state."}, "notes": ["The moments are spins alone, and a site's is that within a sphere whose radius is about 0.4 of its atom's shortest bond.", "A label such as O1 counts that element's sites, in the structure's order.", "The values with spin–orbit coupling rest on a further run, with no atom moved and the spins started along c. All the others leave it out.", "Plain r²SCAN's moments in the antiferromagnetic metals that we tested were about right where the measured ones are large, but 1 to 2 μB too high where those are about 2 μB or less. Plain r²SCAN also gives moments, small or large, to many metals that have no magnetic order.", "The ground state's two gaps alone don't show whether spin–orbit coupling has inverted the bands.", "Without a U, r²SCAN can turn an insulating oxide or halide with moments into a metal."], "caution": "Some of these results are doubtful; see the notes after them.", "values": {"magnetic_order": "antiferromagnetic", "kind_of_order_is_decided_in_this_method": true, "net_moment_μB_per_formula_unit": 0.0, "site_moments_μB": {"Co": [2.7, -2.7], "O1": [0.19, -0.19], "O2": [0.04, -0.04, 0.0]}, "with_spin_orbit": {"sizes_of_spin_moments_μB": {"Co": 2.7, "O": {"from": 0.01, "to": 0.19}}}, "without_it_on_the_same_k_points": {"sizes_of_spin_moments_μB": {"Co": 2.7, "O": {"from": 0.01, "to": 0.19}}}, "list_of_orders": [{"order": "the ground state's order (spins opposed in half of the Co–Co pairs at 5.82 Å and all at 5.95 Å)", "energy_meV_per_magnetic_atom": -144}, {"order": "spins opposed in all of the Co–Co pairs at 5.82 Å and none at 5.95 Å", "energy_meV_per_magnetic_atom": -125}, {"order": "spins opposed in half of the Co–Co pairs at 5.82 Å and half at 5.95 Å", "energy_meV_per_magnetic_atom": -86}, {"order": "parallel spins", "energy_meV_per_magnetic_atom": 0}]}, "structure": {"cell": {"a": 5.927, "c": 8.054}, "sites": [["Ba", "4d", 0, 0.5, 0.25], ["Bi", "2a", 0, 0, 0], ["Co", "2b", 0, 0, 0.5], ["O", "4e", 0, 0, 0.2712], ["O", "8h", 0.2495, 0.2495, 0]], "relaxed_in": "r²SCAN", "starting_structure": "a calculated one from the Alexandria database"}, "ground_state": {"method": "r²SCAN", "program": "dft", "energy_above_hull_meV_per_atom": 70}, "notes_on_the_results": {"notes": ["By their coarse meshes of k-points, the list's energies can be several meV off.", "The crystal's relaxation began in space group I4/m with 10 atoms in the primitive cell, and ended within 0.03 Å of the higher symmetry of space group I4/mmm.", "Spins are opposed in half of the Co–Co pairs at 5.81 Å and in all at 5.93 Å. The spins form alternating (110) layers, 4.2 Å apart.", "This is the lowest state found from five collinear starts. The list's distances and energies, per Co, are from rougher runs with fewer k-points, on the structure relaxed from parallel spins. With the two compared states relaxed and with the full k-points, this state lies 157 meV per Co below parallel spins. The list leaves out the state without moments, which lies at +1127.", "In its magnetic order, a distortion strains the crystal by up to 0.3%, which is averaged out in the structure that is given."]}}